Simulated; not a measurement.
{"series": "Au in place of Ga at the dislocations of GaP", "what_changes": "the dislocation", "about": "These values are gathered from the members' own records, and the series may have further members that aren't given here. A pair of members is compared in the methods that have both. The methods disagree on it if two put it in opposite orders, each by more than any stated margin, and it's otherwise too close to tell if one is within that margin. Signs are counted likewise. A percentage is null where the mean size is within the margin. Agreement between methods doesn't show that they're right.", "quantities": [{"quantity": "the binding energy at the best place found, with the Fermi level at mid-gap unless a note says otherwise, in eV (positive for attraction)", "methods_and_checks": ["Plane-wave PAW DFT, on periodic arrays of dislocations 1 to 4 nm apart. r²SCAN relaxed the structures, and the other methods are single points. This kind of calculation missed its small check against measurements. In Si, r²SCAN binds neutral O 44% and neutral B 90% more strongly than measured, and neutral Au 53% more weakly, though measurements average over sites. A weaker check of sites, mostly against images of nitride alloys, passed with 9 of 10: in eight cases in GaN, AlN and diamond (four from one experiment) r²SCAN puts the solute on the observed side of the core, as its size alone would, and in GaN it picks the dislocation that gathers more Al, but not the one that gathers more Mg. Binding energies in other hosts, and the charge levels, are unchecked."], "members": [{"member": "90° Shockley partial (Ga core; double period)", "note": "Its charge is 0 at the core and −2 in the perfect crystal.", "r²SCAN": 1.16, "HSE06": 1.36, "dielectric-dependent r²SCAN hybrid": 1.26}, {"member": "90° Shockley partial (P core; double period)", "note": "Its charge is −2 at the core and −2 in the perfect crystal. In r²SCAN the clean cell would itself take up charge at that Fermi level, so the neutral line isn't the true reference there. Its record lists other doubts."}, {"member": "30° Shockley partial (Ga core)", "note": "Its charge is 0 at the core and −2 in the perfect crystal.", "r²SCAN": 0.97, "HSE06": 1.22, "dielectric-dependent r²SCAN hybrid": 1.11}, {"member": "30° Shockley partial (P core)", "note": "Its charge is −1 at the core and −2 in the perfect crystal. Its record lists doubts.", "r²SCAN": 1.09, "HSE06": 1.13, "dielectric-dependent r²SCAN hybrid": 1.13}, {"member": "perfect 60° dislocation (Ga core)", "note": "Its charge is −2 at the core and −2 in the perfect crystal. Its record lists doubts.", "r²SCAN": 1.69, "HSE06": 1.69, "dielectric-dependent r²SCAN hybrid": 1.7}, {"member": "perfect 60° dislocation (P core)", "note": "Its charge is 0 at the core and −2 in the perfect crystal.", "r²SCAN": 1.09, "HSE06": 1.33, "dielectric-dependent r²SCAN hybrid": 1.2}, {"member": "Lomer edge dislocation (P core)", "note": "Its charge is −2 at the core and −2 in the perfect crystal. Its record lists doubts.", "r²SCAN": 1.79, "HSE06": 1.83, "dielectric-dependent r²SCAN hybrid": 1.84}, {"member": "perfect screw dislocation (glide set)", "note": "Its charge is −1 at the core and −2 in the perfect crystal.", "r²SCAN": 1.02, "HSE06": 1.06, "dielectric-dependent r²SCAN hybrid": 1.06}]}]}